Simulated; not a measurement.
{"material": "amorphous SiO₂/largely crystalline HfO₂ with an oxide layer of 50% Li and 50% Mg", "family": "dipole layers between amorphous silica and largely crystalline hafnia", "design": {"dopant": "Li", "codopant": "Mg", "share": 50}, "added_cations_1e14_per_cm2": {"Li": 3.63, "Mg": 3.63}, "method": "Learned potentials made this structure. NEP89 quenched the two films, and PET-MAD relaxed them, and then, with every mass set to 25 u, melted the middle of the stack at 5000 K, held it at 3200 K for 4.5 ps, cooled it to 1400 K in 9 ps and then to 100 K, and relaxed it. r²SCAN at 500 eV (PAW, Γ point, dipole correction) then relaxed it for up to 12 steps, towards 0.12 eV/Å. Atoms tagged 0 stayed where the potentials put them, and those tagged 2 moved as one body. The undoped stacks' and crystalline oxides' values were calculated beforehand in the DFT code, with the same PAW files. A threshold shift is the vacuum step of a blank, which is the same stack with a layer of HfO₂, less this stack's.", "check_against_measurements": "This method missed its check: for six elements, differences between mean shifts were 0.32 V off, where 0.25 was allowed and predicting no change gives 0.44. That supports a large change's direction, and not its size. The other quantities are unchecked. No measured shift was compared for Li.", "limits": "There is no silicon channel, gate metal or fixed charge, and the layer was put at the interface by hand. The potentials have no explicit long-range electrostatics. PET-MAD's energies favour large dipoles more than r²SCAN's do, so it probably exaggerates differences between layers. The slab's free faces can set its gap. The melt's height is fixed by an assumed volume for each oxide, which the added thickness mostly repeats.", "note": "This is one small glass. Its step scatters from glass to glass by 0.6 to 1.2 V, depending on the layer, so only the mean of many is a prediction. A state's shares are as the DFT code divides it among the atoms, and another division would give other shares.", "zero_of_the_shifts": "The blank only adds HfO₂ to HfO₂, which should shift nothing, yet its vacuum step lies 0.26 ± 0.05 V from that of the stack with no layer, for an unknown cause. So the zero of these shifts is unsure by about that much, and those from the blank were mostly more negative than the measured ones.", "threshold_shift_of_all_cells_V": {"mean": -0.678, "standard_error": 0.085, "cells": 128, "mean_from_the_stack_with_no_layer": -0.414}, "r2SCAN": {"vacuum_step_hafnia_less_silica_eV": -1.392, "slab_gap_eV": 4.496, "highest_filled_state_shares": {"Si": 0.02, "O": 0.95, "Hf": 0.03, "Li": 0.0, "Mg": 0.01}, "lowest_empty_state_shares": {"Si": 0.0, "O": 0.39, "Hf": 0.61, "Li": 0.0, "Mg": 0.0}, "threshold_shift_V": -0.117, "largest_force_left_eV_per_angstrom": 0.12, "dopants": {"Li": {"effective_coordination_number": 2.9, "oxygen_bond_angstrom": 1.94, "share_of_its_oxygens_on_Si": 0.58, "share_of_its_oxygens_on_Hf": 0.5}, "Mg": {"effective_coordination_number": 4.1, "oxygen_bond_angstrom": 2.055, "share_of_its_oxygens_on_Si": 0.79, "share_of_its_oxygens_on_Hf": 0.36}}, "Si_O_Si_bridges": 40, "oxygens_on_one_Si": 16, "O_O_bonds": 0}, "structure_from_the_learned_potentials": {"cell_angstrom": [10.5, 10.5, 28.0], "elements": "Si O O O O O O Si O Si O O Si O Si Si O O O O O O O Si O Si Si Si O Si O O Si O Si O O O Si Si O O O O O O Si Si O O O O O O Si Si O O O O O Si Si O O O O Si O Si O Si O Hf Hf O Hf Hf Hf O O Hf Hf O O Hf Hf O Hf O O O O O O O Hf O Hf Hf O O O Hf O O O O O O Hf O O Hf O O O Hf O O O Hf O O O Hf O Hf O O O O O O O Hf Hf O Hf Hf O O O O Li Li Mg O O Mg O O O Li Li Mg O Mg", "tags": "00010101010100010110011010101001110000010110100111100011001011001011111012222121222122121121212221111221221122111111122222211221112121211221211111111111111111", "positions_angstrom": [[4.192, 7.309, 6.429], [10.113, 2.678, 7.105], [5.676, 0.878, 5.307], [10.315, 5.834, 10.598], [7.445, 2.252, 6.813], [4.815, 5.93, 9.963], [2.158, 2.069, 6.584], [5.259, 0.47, 15.081], [2.629, 6.923, 6.202], [2.424, 3.497, 14.457], [1.363, 6.406, 8.53], [2.386, 5.358, 10.796], [7.486, 5.762, 8.764], [6.693, 7.176, 8.65], [5.198, 10.013, 6.126], [8.588, 0.304, 10.021], [8.448, 8.192, 6.563], [7.742, 5.287, 10.276], [1.634, 7.822, 10.73], [10.499, 6.681, 6.162], [5.989, 3.708, 5.439], [0.4, 1.333, 13.298], [1.867, 10.041, 12.118], [3.377, 1.341, 7.379], [1.176, 1.88, 10.898], [1.363, 6.176, 6.902], [0.717, 0.638, 11.867], [5.959, 2.256, 6.189], [6.419, 0.236, 13.838], [1.162, 3.162, 7.265], [6.44, 9.789, 7.147], [8.419, 7.158, 11.984], [1.273, 6.395, 10.144], [9.924, 0.091, 10.915], [8.837, 1.728, 7.41], [5.156, 6.067, 6.07], [8.263, 9.516, 8.966], [6.666, 4.734, 7.809], [5.213, 7.354, 9.267], [8.906, 5.688, 11.366], [4.788, 8.552, 5.523], [5.589, 2.177, 12.311], [4.44, 4.534, 12.221], [4.737, 2.256, 7.289], [7.335, 0.34, 11.177], [1.644, 3.34, 8.821], [6.424, 5.077, 6.215], [6.895, 1.173, 12.592], [8.057, 2.165, 13.039], [4.007, 6.987, 12.317], [1.849, 2.424, 15.527], [8.926, 6.031, 8.08], [8.643, 1.626, 9.017], [3.774, 10.405, 6.795], [4.17, 2.927, 12.103], [9.153, 7.67, 13.393], [4.245, 7.67, 8.027], [7.83, 5.786, 5.715], [5.046, 8.532, 10.355], [1.404, 4.589, 6.579], [9.734, 3.824, 17.247], [0.968, 6.143, 14.525], [8.938, 6.659, 6.57], [8.978, 0.225, 6.798], [2.43, 6.77, 14.461], [2.813, 1.052, 8.877], [8.917, 4.562, 12.505], [2.298, 2.262, 9.835], [3.645, 2.706, 10.607], [3.884, 5.743, 11.268], [3.873, 10.437, 14.535], [8.029, 9.513, 7.355], [2.678, 7.483, 17.307], [9.569, 1.478, 22.266], [4.321, 9.312, 21.165], [0.822, 7.873, 22.69], [6.07, 1.477, 22.267], [1.146, 3.054, 17.5], [9.569, 6.728, 22.265], [4.4, 4.371, 19.0], [2.571, 8.195, 20.873], [7.819, 9.315, 21.168], [2.57, 6.724, 22.262], [5.843, 10.196, 16.436], [0.817, 5.432, 22.632], [0.82, 4.061, 21.164], [9.604, 5.422, 18.537], [7.815, 5.434, 22.639], [4.375, 3.24, 17.014], [1.882, 9.972, 16.592], [7.821, 2.627, 22.692], [0.57, 1.371, 18.364], [6.07, 2.947, 20.877], [0.825, 9.389, 18.996], [7.821, 7.876, 22.693], [4.319, 7.873, 22.691], [7.818, 4.064, 21.166], [4.314, 9.91, 18.844], [7.144, 6.044, 15.626], [6.137, 0.236, 18.353], [4.593, 6.94, 18.719], [2.57, 2.945, 20.871], [4.318, 2.624, 22.691], [2.421, 0.15, 18.405], [7.815, 0.185, 22.641], [9.558, 0.225, 20.681], [2.602, 4.509, 17.194], [0.031, 6.749, 13.338], [0.822, 2.623, 22.69], [2.565, 0.22, 20.68], [2.73, 5.962, 18.58], [7.873, 6.33, 17.659], [3.031, 1.99, 17.909], [4.35, 6.169, 14.245], [0.265, 6.539, 15.922], [0.586, 6.752, 18.585], [8.237, 1.286, 17.545], [0.82, 9.311, 21.164], [9.569, 8.199, 20.877], [6.065, 0.224, 20.681], [0.817, 0.182, 22.634], [4.32, 4.062, 21.164], [2.566, 5.47, 20.679], [5.897, 2.199, 18.041], [5.978, 4.585, 16.942], [6.07, 6.725, 22.266], [6.064, 5.474, 20.679], [6.032, 5.687, 18.663], [7.725, 9.619, 19.042], [9.649, 9.319, 16.857], [4.32, 0.182, 22.636], [1.117, 4.485, 14.15], [6.071, 8.198, 20.877], [6.23, 5.467, 13.905], [9.558, 5.474, 20.68], [7.685, 3.167, 17.216], [9.502, 10.487, 18.429], [9.57, 2.949, 20.877], [2.57, 1.475, 22.264], [0.838, 8.158, 17.089], [4.32, 5.431, 22.635], [9.601, 9.178, 13.4], [7.807, 4.192, 19.035], [0.859, 4.272, 19.107], [0.642, 8.552, 12.146], [6.758, 8.848, 11.054], [7.282, 3.92, 13.496], [7.915, 4.082, 15.399], [3.724, 4.339, 14.97], [2.034, 0.466, 14.726], [8.24, 7.396, 14.696], [5.334, 7.009, 15.746], [5.152, 2.064, 15.509], [8.738, 9.465, 15.165], [4.413, 8.139, 17.096], [9.876, 2.982, 13.186], [2.976, 2.634, 13.174], [3.243, 8.733, 11.372]]}, "structure_after_r2SCAN": {"cell_angstrom": [10.5, 10.5, 28.0], "elements": "Si O O O O O O Si O Si O O Si O Si Si O O O O O O O Si O Si Si Si O Si O O Si O Si O O O Si Si O O O O O O Si Si O O O O O O Si Si O O O O O Si Si O O O O Si O Si O Si O Hf Hf O Hf Hf Hf O O Hf Hf O O Hf Hf O Hf O O O O O O O Hf O Hf Hf O O O Hf O O O O O O Hf O O Hf O O O Hf O O O Hf O O O Hf O Hf O O O O O O O Hf Hf O Hf Hf O O O O Li Li Mg O O Mg O O O Li Li Mg O Mg", "tags": "00010101010100010110011010101001110000010110100111100011001011001011111012222121222122121121212221111221221122111111122222211221112121211221211111111111111111", "positions_angstrom": [[4.192, 7.309, 6.429], [10.113, 2.678, 7.105], [5.676, 0.878, 5.307], [10.359, 5.717, 10.528], [7.445, 2.252, 6.813], [4.835, 5.905, 9.937], [2.158, 2.069, 6.584], [5.234, -0.104, 14.7], [2.629, 6.923, 6.202], [2.5, 3.071, 14.244], [1.363, 6.406, 8.53], [2.41, 5.304, 10.754], [7.486, 5.762, 8.764], [6.693, 7.176, 8.65], [5.198, 10.013, 6.126], [8.618, 0.285, 9.974], [8.448, 8.192, 6.563], [7.739, 5.191, 10.232], [1.665, 7.764, 10.793], [10.499, 6.681, 6.162], [5.989, 3.708, 5.439], [0.271, 1.371, 13.277], [1.776, 10.064, 12.229], [3.377, 1.341, 7.379], [1.235, 1.869, 10.889], [1.363, 6.176, 6.902], [0.675, 0.716, 11.886], [5.959, 2.256, 6.189], [6.378, -0.147, 13.455], [1.162, 3.162, 7.265], [6.44, 9.789, 7.147], [8.528, 6.973, 11.924], [1.297, 6.355, 10.143], [9.95, 0.061, 10.89], [8.837, 1.728, 7.41], [5.156, 6.067, 6.07], [8.263, 9.516, 8.966], [6.666, 4.734, 7.809], [5.213, 7.354, 9.267], [8.961, 5.505, 11.284], [4.788, 8.552, 5.523], [5.704, 2.157, 12.175], [4.414, 4.432, 12.153], [4.737, 2.256, 7.289], [7.331, 0.271, 11.031], [1.644, 3.34, 8.821], [6.424, 5.077, 6.215], [6.908, 1.0, 12.454], [8.05, 1.898, 13.044], [4.036, 6.856, 12.353], [2.061, 1.914, 15.278], [8.926, 6.031, 8.08], [8.643, 1.626, 9.017], [3.774, 10.405, 6.795], [4.24, 2.828, 11.937], [9.286, 7.4, 13.326], [4.245, 7.67, 8.027], [7.83, 5.786, 5.715], [5.023, 8.482, 10.405], [1.404, 4.589, 6.579], [9.936, 3.296, 16.846], [0.975, 5.658, 14.494], [8.938, 6.659, 6.57], [8.978, 0.225, 6.798], [2.426, 6.304, 14.442], [2.813, 1.052, 8.877], [8.917, 4.307, 12.333], [2.317, 2.266, 9.807], [3.742, 2.711, 10.435], [3.898, 5.688, 11.224], [3.943, 9.726, 14.023], [8.029, 9.513, 7.355], [2.868, 7.02, 16.997], [9.754, 0.985, 21.869], [4.506, 8.818, 20.768], [1.007, 7.379, 22.293], [6.255, 0.983, 21.87], [1.323, 2.549, 17.184], [9.754, 6.234, 21.868], [4.599, 3.85, 18.61], [2.756, 7.702, 20.476], [8.004, 8.821, 20.772], [2.755, 6.231, 21.865], [5.903, 9.675, 16.034], [1.002, 4.939, 22.235], [1.005, 3.568, 20.767], [9.837, 4.995, 18.066], [8.0, 4.941, 22.242], [4.517, 2.752, 16.651], [2.101, 9.508, 16.267], [8.006, 2.133, 22.295], [0.762, 0.884, 18.061], [6.255, 2.454, 20.48], [1.011, 8.915, 18.628], [8.006, 7.383, 22.296], [4.504, 7.38, 22.294], [8.003, 3.571, 20.77], [4.512, 9.391, 18.457], [7.303, 5.673, 15.342], [6.311, -0.255, 17.936], [4.735, 6.429, 18.485], [2.755, 2.451, 20.475], [4.503, 2.13, 22.294], [2.624, -0.306, 18.064], [8.0, -0.308, 22.244], [9.743, -0.268, 20.284], [2.754, 4.028, 16.87], [0.017, 6.316, 13.379], [1.007, 2.13, 22.293], [2.75, -0.273, 20.283], [2.882, 5.48, 18.248], [8.026, 5.88, 17.356], [3.224, 1.527, 17.639], [4.392, 5.83, 14.163], [0.26, 5.913, 15.941], [0.821, 6.318, 18.387], [8.437, 0.797, 17.061], [1.005, 8.818, 20.767], [9.754, 7.706, 20.48], [6.25, -0.269, 20.284], [1.002, -0.311, 22.237], [4.505, 3.569, 20.767], [2.751, 4.977, 20.282], [6.104, 1.69, 17.591], [6.18, 4.046, 16.534], [6.255, 6.231, 21.869], [6.249, 4.98, 20.282], [6.175, 5.189, 18.277], [7.901, 9.164, 18.637], [9.876, 8.865, 16.523], [4.505, -0.312, 22.24], [1.142, 4.034, 14.092], [6.256, 7.704, 20.48], [6.289, 5.207, 13.676], [9.742, 4.981, 20.283], [7.888, 2.71, 16.823], [9.672, 10.053, 18.055], [9.754, 2.456, 20.48], [2.755, 0.982, 21.867], [1.04, 7.715, 16.863], [4.504, 4.938, 22.238], [9.797, 8.889, 13.321], [8.02, 3.696, 18.618], [1.02, 3.816, 18.722], [0.393, 8.754, 11.717], [6.676, 8.85, 11.144], [7.21, 3.669, 13.063], [8.19, 3.743, 15.005], [3.839, 3.906, 14.706], [2.136, -0.06, 14.369], [8.282, 7.201, 14.579], [5.467, 6.525, 15.684], [4.987, 1.454, 15.143], [8.857, 9.215, 14.99], [4.59, 7.717, 16.988], [9.693, 2.946, 13.569], [3.05, 2.32, 12.906], [3.261, 8.668, 11.666]]}, "run_times": ["melt and quench of 2 cells with the learned potential PET-MAD, 64 runs (158 atoms): 2,810 to 4,881 s each on 4 vCPUs (AMD EPYC, Intel Xeon).", "r²SCAN relaxation, 128 runs (158 atoms): 86 to 916 s each on 16 vCPUs (AMD EPYC, Intel Xeon).", "HSE06 single point, 4 runs (158 atoms): 367 to 1,049 s each on 16 vCPUs (AMD EPYC, Intel Xeon)."]}